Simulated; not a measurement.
{"formula": "Fe2GeP", "space_group": "P2_1/c", "property": "band gap", "method": {"name": "HSE06, without phonons or spin–orbit coupling", "program": "dft", "known_error": "In our tests HSE06 closed several narrow gaps, of up to 0.3 eV, and an optical one of 0.75 eV. A zero can also be false where the real crystal has a lower symmetry."}, "notes": ["The run keeps the crystal's symmetry, so it could miss a gap that needs orbitals or charges to order.", "The remaining notes are on the crystal's structure and ground state.", "r²SCAN puts the magnetic metals Cr, Fe and Co too low in energy beside many of their compounds, so one that has been made can seem unstable, most of all where that element is among its competing phases.", "r²SCAN can give a metal moments that are too large, or that the real one lacks, and can choose the wrong order."], "caution": "Some of these results are doubtful; see the notes after them.", "structure": {"cell": {"a": 6.512, "b": 5.935, "c": 5.161, "beta": 89.7}, "sites": [["Fe", "4e", 0.0949, 0.201, 0.0069], ["Fe", "4e", 0.3342, 0.7093, 0.4989], ["Ge", "4e", 0.3744, 0.099, 0.3033], ["P", "4e", 0.1113, 0.5516, 0.1907]], "relaxed_in": "r²SCAN", "starting_structure": "a guess, made by putting other elements into another crystal's structure, and relaxing or resizing it with learned potentials"}, "values": {"band_gap_eV": 0.0}, "ground_state": {"method": "r²SCAN", "program": "dft", "energy_above_hull_meV_per_atom": 83, "band_gap_eV": 0.0, "magnetic_order": "antiferromagnetic"}, "notes_on_the_results": {"notes": ["The moments change markedly in HSE06: one on Fe is 1.51 μB, against 0.57 μB in r²SCAN.", "In a metal a hybrid usually overstates the moments of d electrons, so the larger moment needn't be the right one."]}, "run_times": {"this_property": ["HSE06 single point with band energies (16 atoms, 72 k-points, bands at 11 k-points, spin-polarised): 3.0 min on 16 vCPUs (AMD EPYC).", "HSE06 single point (16 atoms, 72 k-points, spin-polarised): 85 s on 16 vCPUs (AMD EPYC).", "Together these used 71 vCPU-minutes."]}}